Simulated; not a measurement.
{"material": "amorphous Zr₀.₈Ga₀.₂O₁.₉ on 4H-SiC", "family": "amorphous insulators on GaN and silicon carbide", "design": {"channel": "4H-SiC", "host": "Zr", "guest": "Ga", "share": 0.2, "nitrogen": 0}, "what": "one periodic stack of amorphous Zr₀.₈Ga₀.₂O₁.₉ and 4H-SiC(0001), with two interfaces", "formula": "Ga6Zr24C120H24O69Si120", "method": "Quenched from the melt with the learned potential PET-MAD, and partly relaxed in r²SCAN with the channel's inner planes held. The barriers use this stack's line-up, HSE06 edges for the channel, and dielectric-dependent PBE0 edges for the vibrating glass. The channel is two mirrored halves, whose backs are capped with hydrogen and face each other across a gap.", "check_against_measurements": {"summary": "Barriers for holes were compared with 18 photoemission values from three groups, mostly of simple oxides on GaN. A change of insulator within one group's values was 0.63 eV off, against 1.03 eV for predicting no change, but among the metal oxides alone it was hardly better than predicting no change. Barriers for electrons failed the same check (1.6 eV off, no better than no change), and oxynitrides, the interface's own dipole and the other properties are unchecked.", "properties": {"barrier for holes": {"bar": "missed, with an error in a change of 0.63 eV, where 0.5 was allowed and predicting no change gives 1.03", "least_change_taken_as_resolved": "0.65 eV"}}, "failed": {"barrier for electrons": "an error in a change of 1.63 eV, against a bar of 0.50 and 1.60 for predicting no change"}}, "known_limit": "Against 12 measured cases on GaN and SiC, ten of this method's conduction edges were within about 0.8 eV, as often high as low. MgO's was about 3 eV too low, and that of an oxide of Al and Ti 1.5 eV too high. So a change in the barrier for electrons between insulators was no better than predicting none.", "caveats": ["By our own rule, a cell is partly crystallised if its cations' strongest Bragg peak is over half a perfect crystal's. Glassy ones have 0.15 to 0.4 of it, and some lie between.", "The hybrid's gaps of these glasses can miss those of real films by about 2 eV either way. Silica's is 9.9 eV against a measured 8.9 (Afanas'ev and Stesmans, 2000), and MgO's barriers on GaN are 2.3 eV for holes and 0.1 for electrons, against a measured 1.2 and 2.8 (Supardan and colleagues, 2019)."], "quench_ps": 13.8, "partly_crystallised": false, "strongest_bragg_peak_of_the_cations": 0.279, "barriers_ev": {"electrons": 0.239, "holes": 2.157}, "r2scan_gap_at_one_k_point_ev": 2.823, "largest_force_left_ev_angstrom": 0.057, "structure_from_learned_potential": {"lattice_angstrom": [[9.228, 5.328, 0.0], [-9.228, 5.328, 0.0], [0.0, 0.0, 43.425]], "sites_fractional": [["Si", 0.9997, 0.4975, 0.6336], ["Si", 0.1646, 0.8341, 0.6313], ["Si", 0.9987, 0.0011, 0.6295], ["Si", 0.1691, 0.3338, 0.63], ["Si", 0.3332, 0.6679, 0.6313], ["Si", 0.331, 0.1652, 0.6309], ["Si", 0.5042, 0.5031, 0.6289], ["Si", 0.6662, 0.8351, 0.6306], ["Si", 0.4982, 0.9997, 0.6321], ["Si", 0.666, 0.3332, 0.6309], ["Si", 0.8327, 0.6686, 0.6314], ["Si", 0.834, 0.1696, 0.6336], ["C", 0.1652, 0.6655, 0.6178], ["C", 0.3325, 0.9999, 0.6166], ["C", 0.1658, 0.1665, 0.6158], ["C", 0.3351, 0.5026, 0.6167], ["C", 0.4988, 0.8333, 0.6169], ["C", 0.499, 0.3328, 0.6166], ["C", 0.6688, 0.6696, 0.6157], ["C", 0.8325, 0.0031, 0.617], ["C", 0.6664, 0.1663, 0.6178], ["C", 0.8346, 0.5016, 0.6176], ["C", 0.9986, 0.8337, 0.6168], ["C", 0.0007, 0.3335, 0.6174], ["Si", 0.1662, 0.6662, 0.5737], ["Si", 0.3333, 1.0, 0.5733], ["Si", 0.1663, 0.1664, 0.5727], ["Si", 0.3335, 0.5009, 0.5729], ["Si", 0.4994, 0.8333, 0.5733], ["Si", 0.4998, 0.3328, 0.573], ["Si", 0.6673, 0.6673, 0.5727], ["Si", 0.8331, 0.0011, 0.5733], ["Si", 0.6667, 0.1663, 0.5738], ["Si", 0.834, 0.5005, 0.5737], ["Si", 0.9997, 0.8331, 0.5731], ["Si", 0.9996, 0.3332, 0.5737], ["C", 0.1667, 0.5, 0.5587], ["C", 0.3333, 0.8333, 0.5587], ["C", 0.1667, 1.0, 0.5587], ["C", 0.3333, 0.3333, 0.5587], ["C", 0.5, 0.6667, 0.5587], ["C", 0.5, 0.1667, 0.5587], ["C", 0.6667, 0.5, 0.5587], ["C", 0.8333, 0.8333, 0.5587], ["C", 0.6667, 1.0, 0.5587], ["C", 0.8333, 0.3333, 0.5587], ["C", 0.0, 0.6667, 0.5587], ["C", 0.0, 0.1667, 0.5587], ["Si", 0.1667, 0.5, 0.5151], ["Si", 0.3333, 0.8333, 0.5151], ["Si", 0.1667, 1.0, 0.5151], ["Si", 0.3333, 0.3333, 0.5151], ["Si", 0.5, 0.6667, 0.5151], ["Si", 0.5, 0.1667, 0.5151], ["Si", 0.6667, 0.5, 0.5151], ["Si", 0.8333, 0.8333, 0.5151], ["Si", 0.6667, 1.0, 0.5151], ["Si", 0.8333, 0.3333, 0.5151], ["Si", 0.0, 0.6667, 0.5151], ["Si", 0.0, 0.1667, 0.5151], ["C", 0.1667, 0.6667, 0.5006], ["C", 0.3333, 0.0, 0.5006], ["C", 0.1667, 0.1667, 0.5006], ["C", 0.3333, 0.5, 0.5006], ["C", 0.5, 0.8333, 0.5006], ["C", 0.5, 0.3333, 0.5006], ["C", 0.6667, 0.6667, 0.5006], ["C", 0.8333, 0.0, 0.5006], ["C", 0.6667, 0.1667, 0.5006], ["C", 0.8333, 0.5, 0.5006], ["C", 0.0, 0.8333, 0.5006], ["C", 0.0, 0.3333, 0.5006], ["Si", 0.1667, 0.6667, 0.4571], ["Si", 0.3333, 0.0, 0.4571], ["Si", 0.1667, 0.1667, 0.4571], ["Si", 0.3333, 0.5, 0.4571], ["Si", 0.5, 0.8333, 0.4571], ["Si", 0.5, 0.3333, 0.4571], ["Si", 0.6667, 0.6667, 0.4571], ["Si", 0.8333, 0.0, 0.4571], ["Si", 0.6667, 0.1667, 0.4571], ["Si", 0.8333, 0.5, 0.4571], ["Si", 0.0, 0.8333, 0.4571], ["Si", 0.0, 0.3333, 0.4571], ["C", 1.0, 0.5, 0.4428], ["C", 0.1667, 0.8333, 0.4428], ["C", 0.0, 0.0, 0.4428], ["C", 0.1667, 0.3333, 0.4428], ["C", 0.3333, 0.6667, 0.4428], ["C", 0.3333, 0.1667, 0.4428], ["C", 0.5, 0.5, 0.4428], ["C", 0.6667, 0.8333, 0.4428], ["C", 0.5, 1.0, 0.4428], ["C", 0.6667, 0.3333, 0.4428], ["C", 0.8333, 0.6667, 0.4428], ["C", 0.8333, 0.1667, 0.4428], ["Si", 1.0, 0.5, 0.3991], ["Si", 0.1667, 0.8333, 0.3991], ["Si", 0.0, 0.0, 0.3991], ["Si", 0.1667, 0.3333, 0.3991], ["Si", 0.3333, 0.6667, 0.3991], ["Si", 0.3333, 0.1667, 0.3991], ["Si", 0.5, 0.5, 0.3991], ["Si", 0.6667, 0.8333, 0.3991], ["Si", 0.5, 1.0, 0.3991], ["Si", 0.6667, 0.3333, 0.3991], ["Si", 0.8333, 0.6667, 0.3991], ["Si", 0.8333, 0.1667, 0.3991], ["C", 0.1667, 0.6667, 0.3846], ["C", 0.3333, 0.0, 0.3846], ["C", 0.1667, 0.1667, 0.3846], ["C", 0.3333, 0.5, 0.3846], ["C", 0.5, 0.8333, 0.3846], ["C", 0.5, 0.3333, 0.3846], ["C", 0.6667, 0.6667, 0.3846], ["C", 0.8333, 0.0, 0.3846], ["C", 0.6667, 0.1667, 0.3846], ["C", 0.8333, 0.5, 0.3846], ["C", 0.0, 0.8333, 0.3846], ["C", 0.0, 0.3333, 0.3846], ["H", 0.1667, 0.6667, 0.36], ["H", 0.3333, 0.0, 0.36], ["H", 0.1667, 0.1667, 0.36], ["H", 0.3333, 0.5, 0.36], ["H", 0.5, 0.8333, 0.36], ["H", 0.5, 0.3333, 0.36], ["H", 0.6667, 0.6667, 0.36], ["H", 0.8333, 0.0, 0.36], ["H", 0.6667, 0.1667, 0.36], ["H", 0.8333, 0.5, 0.36], ["H", 0.0, 0.8333, 0.36], ["H", 0.0, 0.3333, 0.36], ["Si", 0.9968, 0.5026, 0.9997], ["Si", 0.1689, 0.8406, 0.0002], ["Si", 0.9976, 0.008, 0.9993], ["Si", 0.1705, 0.3373, 0.9999], ["Si", 0.3308, 0.6681, 0.0006], ["Si", 0.3336, 0.1709, 0.0004], ["Si", 0.5043, 0.5067, 0.0006], ["Si", 0.6686, 0.8378, 0.9993], ["Si", 0.5003, 0.004, 0.9995], ["Si", 0.6655, 0.3362, 0.0023], ["Si", 0.8343, 0.6727, 0.0009], ["Si", 0.8321, 0.172, 0.0007], ["C", 0.1644, 0.6695, 0.0142], ["C", 0.3349, 0.0048, 0.0147], ["C", 0.1665, 0.1696, 0.0145], ["C", 0.3354, 0.5041, 0.0147], ["C", 0.4994, 0.8355, 0.0134], ["C", 0.499, 0.3376, 0.0148], ["C", 0.6677, 0.6721, 0.0151], ["C", 0.832, 0.0044, 0.0147], ["C", 0.6654, 0.169, 0.0154], ["C", 0.8338, 0.5039, 0.0151], ["C", 0.0019, 0.8412, 0.0138], ["C", 0.0021, 0.3383, 0.0137], ["Si", 0.166, 0.6669, 0.0579], ["Si", 0.3336, 0.0008, 0.058], ["Si", 0.1663, 0.1668, 0.0579], ["Si", 0.3338, 0.5007, 0.0581], ["Si", 0.5001, 0.8337, 0.0576], ["Si", 0.4995, 0.334, 0.0583], ["Si", 0.6667, 0.6678, 0.0582], ["Si", 0.8331, 0.0005, 0.0579], ["Si", 0.6662, 0.1665, 0.0583], ["Si", 0.8338, 0.5008, 0.0583], ["Si", 0.0005, 0.8352, 0.0576], ["Si", 0.0005, 0.3343, 0.0577], ["C", 0.1667, 0.5, 0.0724], ["C", 0.3333, 0.8333, 0.0724], ["C", 0.1667, 1.0, 0.0724], ["C", 0.3333, 0.3333, 0.0724], ["C", 0.5, 0.6667, 0.0724], ["C", 0.5, 0.1667, 0.0724], ["C", 0.6667, 0.5, 0.0724], ["C", 0.8333, 0.8333, 0.0724], ["C", 0.6667, 1.0, 0.0724], ["C", 0.8333, 0.3333, 0.0724], ["C", 0.0, 0.6667, 0.0724], ["C", 0.0, 0.1667, 0.0724], ["Si", 0.1667, 0.5, 0.116], ["Si", 0.3333, 0.8333, 0.116], ["Si", 0.1667, 1.0, 0.116], ["Si", 0.3333, 0.3333, 0.116], ["Si", 0.5, 0.6667, 0.116], ["Si", 0.5, 0.1667, 0.116], ["Si", 0.6667, 0.5, 0.116], ["Si", 0.8333, 0.8333, 0.116], ["Si", 0.6667, 1.0, 0.116], ["Si", 0.8333, 0.3333, 0.116], ["Si", 0.0, 0.6667, 0.116], ["Si", 0.0, 0.1667, 0.116], ["C", 0.1667, 0.6667, 0.1305], ["C", 0.3333, 0.0, 0.1305], ["C", 0.1667, 0.1667, 0.1305], ["C", 0.3333, 0.5, 0.1305], ["C", 0.5, 0.8333, 0.1305], ["C", 0.5, 0.3333, 0.1305], ["C", 0.6667, 0.6667, 0.1305], ["C", 0.8333, 0.0, 0.1305], ["C", 0.6667, 0.1667, 0.1305], ["C", 0.8333, 0.5, 0.1305], ["C", 0.0, 0.8333, 0.1305], ["C", 0.0, 0.3333, 0.1305], ["Si", 0.1667, 0.6667, 0.174], ["Si", 0.3333, 0.0, 0.174], ["Si", 0.1667, 0.1667, 0.174], ["Si", 0.3333, 0.5, 0.174], ["Si", 0.5, 0.8333, 0.174], ["Si", 0.5, 0.3333, 0.174], ["Si", 0.6667, 0.6667, 0.174], ["Si", 0.8333, 0.0, 0.174], ["Si", 0.6667, 0.1667, 0.174], ["Si", 0.8333, 0.5, 0.174], ["Si", 0.0, 0.8333, 0.174], ["Si", 0.0, 0.3333, 0.174], ["C", 1.0, 0.5, 0.1883], ["C", 0.1667, 0.8333, 0.1883], ["C", 0.0, 0.0, 0.1883], ["C", 0.1667, 0.3333, 0.1883], ["C", 0.3333, 0.6667, 0.1883], ["C", 0.3333, 0.1667, 0.1883], ["C", 0.5, 0.5, 0.1883], ["C", 0.6667, 0.8333, 0.1883], ["C", 0.5, 1.0, 0.1883], ["C", 0.6667, 0.3333, 0.1883], ["C", 0.8333, 0.6667, 0.1883], ["C", 0.8333, 0.1667, 0.1883], ["Si", 1.0, 0.5, 0.2319], ["Si", 0.1667, 0.8333, 0.2319], ["Si", 0.0, 0.0, 0.2319], ["Si", 0.1667, 0.3333, 0.2319], ["Si", 0.3333, 0.6667, 0.2319], ["Si", 0.3333, 0.1667, 0.2319], ["Si", 0.5, 0.5, 0.2319], ["Si", 0.6667, 0.8333, 0.2319], ["Si", 0.5, 1.0, 0.2319], ["Si", 0.6667, 0.3333, 0.2319], ["Si", 0.8333, 0.6667, 0.2319], ["Si", 0.8333, 0.1667, 0.2319], ["C", 0.1667, 0.6667, 0.2465], ["C", 0.3333, 0.0, 0.2465], ["C", 0.1667, 0.1667, 0.2465], ["C", 0.3333, 0.5, 0.2465], ["C", 0.5, 0.8333, 0.2465], ["C", 0.5, 0.3333, 0.2465], ["C", 0.6667, 0.6667, 0.2465], ["C", 0.8333, 0.0, 0.2465], ["C", 0.6667, 0.1667, 0.2465], ["C", 0.8333, 0.5, 0.2465], ["C", 0.0, 0.8333, 0.2465], ["C", 0.0, 0.3333, 0.2465], ["H", 0.1667, 0.6667, 0.2711], ["H", 0.3333, 0.0, 0.2711], ["H", 0.1667, 0.1667, 0.2711], ["H", 0.3333, 0.5, 0.2711], ["H", 0.5, 0.8333, 0.2711], ["H", 0.5, 0.3333, 0.2711], ["H", 0.6667, 0.6667, 0.2711], ["H", 0.8333, 0.0, 0.2711], ["H", 0.6667, 0.1667, 0.2711], ["H", 0.8333, 0.5, 0.2711], ["H", 0.0, 0.8333, 0.2711], ["H", 0.0, 0.3333, 0.2711], ["Zr", 0.7191, 0.6719, 0.9264], ["O", 0.608, 0.3313, 0.8372], ["O", 0.8142, 0.4366, 0.7224], ["Zr", 0.1698, 0.1674, 0.9297], ["Zr", 0.8552, 0.0642, 0.7601], ["O", 0.8201, 0.8646, 0.9088], ["Zr", 0.814, 0.0243, 0.9318], ["O", 0.1231, 0.3477, 0.8454], ["O", 0.6651, 0.3363, 0.9651], ["Zr", 0.1617, 0.9195, 0.7568], ["O", 0.5294, 0.6319, 0.9066], ["O", 0.5095, 0.8086, 0.7806], ["O", 0.8215, 0.675, 0.6699], ["O", 0.9915, 0.008, 0.7281], ["O", 0.79, 0.5378, 0.9092], ["O", 0.2127, 0.3378, 0.7216], ["O", 0.5733, 0.2523, 0.9077], ["Zr", 0.5996, 0.5213, 0.8277], ["O", 0.7223, 0.092, 0.7885], ["Zr", 0.3098, 0.7294, 0.7624], ["O", 0.784, 0.1986, 0.9039], ["O", 0.8403, 0.3246, 0.8494], ["O", 0.1107, 0.8715, 0.8512], ["O", 0.5268, 0.235, 0.7692], ["Ga", 0.406, 0.2841, 0.7511], ["O", 0.2896, 0.8459, 0.7277], ["O", 0.1091, 0.5505, 0.7475], ["O", 0.997, 0.1561, 0.9064], ["O", 0.3751, 0.401, 0.8352], ["Zr", 0.6611, 0.2428, 0.7985], ["Zr", 0.7832, 0.3712, 0.9289], ["O", 0.2486, 0.8444, 0.7866], ["O", 0.514, 0.5212, 0.9625], ["O", 0.9979, 0.0612, 0.8435], ["O", 0.7264, 0.6761, 0.7246], ["O", 0.6745, 0.8374, 0.6681], ["O", 0.3907, 0.782, 0.843], ["Zr", 0.6811, 0.4922, 0.6979], ["Zr", 0.2425, 0.8081, 0.8674], ["O", 0.3307, 0.1689, 0.9625], ["Zr", 0.3644, 0.5085, 0.696], ["O", 0.2886, 0.351, 0.9071], ["Zr", 0.9635, 0.8718, 0.8249], ["Zr", 0.163, 0.1499, 0.697], ["O", 0.3345, 0.6684, 0.6708], ["O", 0.4375, 0.9846, 0.8881], ["O", 0.9774, 0.7352, 0.7565], ["Zr", 0.6198, 0.1681, 0.8682], ["O", 0.1919, 0.3416, 0.9626], ["Zr", 0.598, 0.9036, 0.8221], ["Ga", 0.1562, 0.6762, 0.9447], ["O", 0.289, 0.3138, 0.7776], ["Zr", 0.821, 0.8586, 0.6985], ["O", 0.6679, 0.3426, 0.6685], ["Zr", 0.1377, 0.3794, 0.7598], ["Ga", 0.9252, 0.5173, 0.8325], ["Zr", 0.3049, 0.5594, 0.8367], ["O", 0.181, 0.8413, 0.9625], ["Ga", 0.3231, 0.8418, 0.6868], ["O", 0.8269, 0.1772, 0.9633], ["O", 0.164, 0.8322, 0.6688], ["O", 0.272, 0.1112, 0.7316], ["O", 0.1904, 0.3366, 0.6678], ["O", 0.0228, 0.2174, 0.7896], ["O", 0.535, 0.0634, 0.8275], ["O", 0.831, 0.677, 0.9641], ["O", 0.4861, 0.9861, 0.6695], ["O", 0.8625, 0.4433, 0.7916], ["Zr", 0.4117, 0.0738, 0.9281], ["O", 0.992, 0.5089, 0.9605], ["O", 0.1193, 0.0124, 0.7954], ["O", 0.9917, 0.032, 0.9614], ["O", 0.7261, 0.0305, 0.8576], ["O", 0.8374, 0.6398, 0.8334], ["O", 0.9974, 0.486, 0.6712], ["O", 0.6029, 0.5429, 0.7835], ["O", 0.2257, 0.0372, 0.9099], ["Zr", 0.1837, 0.2223, 0.8177], ["O", 0.5172, 0.5146, 0.667], ["O", 0.997, 0.0006, 0.668], ["O", 0.6817, 0.8462, 0.9615], ["O", 0.9319, 0.2562, 0.7346], ["O", 0.7868, 0.8731, 0.7924], ["O", 0.4158, 0.6313, 0.7343], ["O", 0.2596, 0.5452, 0.7932], ["O", 0.2004, 0.6837, 0.9051], ["Ga", 0.8893, 0.3322, 0.6977], ["O", 0.8386, 0.1768, 0.6714], ["O", 0.7113, 0.9067, 0.7322], ["Zr", 0.932, 0.1983, 0.8652], ["Zr", 0.6203, 0.714, 0.7604], ["O", 0.4981, 0.0089, 0.962], ["O", 0.4872, 0.4153, 0.7197], ["O", 0.3145, 0.1616, 0.6683], ["Ga", 0.9337, 0.5473, 0.7547], ["Zr", 0.3658, 0.521, 0.933], ["O", 0.3097, 0.6524, 0.9623], ["O", 0.554, 0.6841, 0.8349], ["O", 0.1172, 0.6057, 0.8442]]}, "structure_after_r2scan": {"lattice_angstrom": [[9.228, 5.328, 0.0], [-9.228, 5.328, 0.0], [0.0, 0.0, 43.425]], "sites_fractional": [["Si", 0.9996, 0.493, 0.6337], ["Si", 0.165, 0.8304, 0.6315], ["Si", 0.9982, 0.9969, 0.6293], ["Si", 0.1678, 0.3286, 0.63], ["Si", 0.3333, 0.6628, 0.631], ["Si", 0.331, 0.1615, 0.6307], ["Si", 0.5047, 0.4989, 0.629], ["Si", 0.6666, 0.8312, 0.6304], ["Si", 0.4974, 0.995, 0.6322], ["Si", 0.6661, 0.3285, 0.6305], ["Si", 0.8321, 0.6634, 0.6309], ["Si", 0.8335, 0.1655, 0.6331], ["C", 0.1653, 0.6621, 0.6179], ["C", 0.3324, 0.9966, 0.6165], ["C", 0.1654, 0.1625, 0.6157], ["C", 0.335, 0.4979, 0.6168], ["C", 0.499, 0.8296, 0.6168], ["C", 0.4992, 0.3293, 0.6165], ["C", 0.6683, 0.6656, 0.6156], ["C", 0.8325, 0.9995, 0.6168], ["C", 0.6656, 0.1619, 0.6176], ["C", 0.8347, 0.4974, 0.6175], ["C", 0.9987, 0.8298, 0.6168], ["C", 0.0007, 0.33, 0.6173], ["Si", 0.1661, 0.6655, 0.5738], ["Si", 0.3333, 0.9994, 0.5733], ["Si", 0.1661, 0.1657, 0.5727], ["Si", 0.3336, 0.5001, 0.573], ["Si", 0.4996, 0.8327, 0.5733], ["Si", 0.4998, 0.3322, 0.573], ["Si", 0.6672, 0.6666, 0.5727], ["Si", 0.8331, 0.0006, 0.5733], ["Si", 0.6663, 0.1654, 0.5737], ["Si", 0.8341, 0.4998, 0.5736], ["Si", 0.9998, 0.8324, 0.5731], ["Si", 0.9997, 0.3326, 0.5736], ["C", 0.1667, 0.5, 0.5587], ["C", 0.3333, 0.8333, 0.5587], ["C", 0.1667, 1.0, 0.5587], ["C", 0.3333, 0.3333, 0.5587], ["C", 0.5, 0.6667, 0.5587], ["C", 0.5, 0.1667, 0.5587], ["C", 0.6667, 0.5, 0.5587], ["C", 0.8333, 0.8333, 0.5587], ["C", 0.6667, 1.0, 0.5587], ["C", 0.8333, 0.3333, 0.5587], ["C", 0.0, 0.6667, 0.5587], ["C", 0.0, 0.1667, 0.5587], ["Si", 0.1667, 0.5, 0.5151], ["Si", 0.3333, 0.8333, 0.5151], ["Si", 0.1667, 1.0, 0.5151], ["Si", 0.3333, 0.3333, 0.5151], ["Si", 0.5, 0.6667, 0.5151], ["Si", 0.5, 0.1667, 0.5151], ["Si", 0.6667, 0.5, 0.5151], ["Si", 0.8333, 0.8333, 0.5151], ["Si", 0.6667, 1.0, 0.5151], ["Si", 0.8333, 0.3333, 0.5151], ["Si", 0.0, 0.6667, 0.5151], ["Si", 0.0, 0.1667, 0.5151], ["C", 0.1667, 0.6667, 0.5006], ["C", 0.3333, 0.0, 0.5006], ["C", 0.1667, 0.1667, 0.5006], ["C", 0.3333, 0.5, 0.5006], ["C", 0.5, 0.8333, 0.5006], ["C", 0.5, 0.3333, 0.5006], ["C", 0.6667, 0.6667, 0.5006], ["C", 0.8333, 0.0, 0.5006], ["C", 0.6667, 0.1667, 0.5006], ["C", 0.8333, 0.5, 0.5006], ["C", 0.0, 0.8333, 0.5006], ["C", 0.0, 0.3333, 0.5006], ["Si", 0.1667, 0.6667, 0.4571], ["Si", 0.3333, 0.0, 0.4571], ["Si", 0.1667, 0.1667, 0.4571], ["Si", 0.3333, 0.5, 0.4571], ["Si", 0.5, 0.8333, 0.4571], ["Si", 0.5, 0.3333, 0.4571], ["Si", 0.6667, 0.6667, 0.4571], ["Si", 0.8333, 0.0, 0.4571], ["Si", 0.6667, 0.1667, 0.4571], ["Si", 0.8333, 0.5, 0.4571], ["Si", 0.0, 0.8333, 0.4571], ["Si", 0.0, 0.3333, 0.4571], ["C", 1.0, 0.5, 0.4428], ["C", 0.1667, 0.8333, 0.4428], ["C", 0.0, 0.0, 0.4428], ["C", 0.1667, 0.3333, 0.4428], ["C", 0.3333, 0.6667, 0.4428], ["C", 0.3333, 0.1667, 0.4428], ["C", 0.5, 0.5, 0.4428], ["C", 0.6667, 0.8333, 0.4428], ["C", 0.5, 1.0, 0.4428], ["C", 0.6667, 0.3333, 0.4428], ["C", 0.8333, 0.6667, 0.4428], ["C", 0.8333, 0.1667, 0.4428], ["Si", 1.0, 0.5, 0.3991], ["Si", 0.1667, 0.8333, 0.3991], ["Si", 0.0, 0.0, 0.3991], ["Si", 0.1667, 0.3333, 0.3991], ["Si", 0.3333, 0.6667, 0.3991], ["Si", 0.3333, 0.1667, 0.3991], ["Si", 0.5, 0.5, 0.3991], ["Si", 0.6667, 0.8333, 0.3991], ["Si", 0.5, 1.0, 0.3991], ["Si", 0.6667, 0.3333, 0.3991], ["Si", 0.8333, 0.6667, 0.3991], ["Si", 0.8333, 0.1667, 0.3991], ["C", 0.1667, 0.6667, 0.3846], ["C", 0.3333, 0.0, 0.3846], ["C", 0.1667, 0.1667, 0.3846], ["C", 0.3333, 0.5, 0.3846], ["C", 0.5, 0.8333, 0.3846], ["C", 0.5, 0.3333, 0.3846], ["C", 0.6667, 0.6667, 0.3846], ["C", 0.8333, 0.0, 0.3846], ["C", 0.6667, 0.1667, 0.3846], ["C", 0.8333, 0.5, 0.3846], ["C", 0.0, 0.8333, 0.3846], ["C", 0.0, 0.3333, 0.3846], ["H", 0.1667, 0.6667, 0.36], ["H", 0.3333, 0.0, 0.36], ["H", 0.1667, 0.1667, 0.36], ["H", 0.3333, 0.5, 0.36], ["H", 0.5, 0.8333, 0.36], ["H", 0.5, 0.3333, 0.36], ["H", 0.6667, 0.6667, 0.36], ["H", 0.8333, 0.0, 0.36], ["H", 0.6667, 0.1667, 0.36], ["H", 0.8333, 0.5, 0.36], ["H", 0.0, 0.8333, 0.36], ["H", 0.0, 0.3333, 0.36], ["Si", 0.9955, 0.4994, 0.0], ["Si", 0.169, 0.8383, 0.9993], ["Si", 0.9982, 0.0068, 0.9991], ["Si", 0.1717, 0.338, 0.9996], ["Si", 0.3321, 0.6679, 0.0013], ["Si", 0.3331, 0.1689, 0.9999], ["Si", 0.5034, 0.5056, 0.9997], ["Si", 0.6666, 0.8362, 1.0], ["Si", 0.5001, 0.0026, 0.9997], ["Si", 0.6648, 0.3349, 0.0019], ["Si", 0.8335, 0.6704, 0.0006], ["Si", 0.8319, 0.1708, 0.9998], ["C", 0.1639, 0.6681, 0.014], ["C", 0.3337, 0.0028, 0.0143], ["C", 0.1668, 0.1693, 0.0141], ["C", 0.3358, 0.5036, 0.0147], ["C", 0.4991, 0.8351, 0.0141], ["C", 0.4984, 0.3363, 0.0143], ["C", 0.6674, 0.6704, 0.0148], ["C", 0.8323, 0.0037, 0.0143], ["C", 0.6659, 0.1683, 0.015], ["C", 0.8329, 0.5023, 0.015], ["C", 0.0022, 0.8395, 0.0131], ["C", 0.0018, 0.336, 0.0135], ["Si", 0.1657, 0.6668, 0.0579], ["Si", 0.3332, 0.0004, 0.0578], ["Si", 0.1665, 0.1668, 0.0577], ["Si", 0.334, 0.5004, 0.058], ["Si", 0.5, 0.8336, 0.0578], ["Si", 0.4993, 0.3338, 0.0579], ["Si", 0.6665, 0.6671, 0.058], ["Si", 0.8332, 0.0006, 0.0578], ["Si", 0.6664, 0.1664, 0.0581], ["Si", 0.8335, 0.5003, 0.0582], ["Si", 0.0008, 0.835, 0.0574], ["Si", 0.0003, 0.3336, 0.0576], ["C", 0.1667, 0.5, 0.0724], ["C", 0.3333, 0.8333, 0.0724], ["C", 0.1667, 1.0, 0.0724], ["C", 0.3333, 0.3333, 0.0724], ["C", 0.5, 0.6667, 0.0724], ["C", 0.5, 0.1667, 0.0724], ["C", 0.6667, 0.5, 0.0724], ["C", 0.8333, 0.8333, 0.0724], ["C", 0.6667, 1.0, 0.0724], ["C", 0.8333, 0.3333, 0.0724], ["C", 0.0, 0.6667, 0.0724], ["C", 0.0, 0.1667, 0.0724], ["Si", 0.1667, 0.5, 0.116], ["Si", 0.3333, 0.8333, 0.116], ["Si", 0.1667, 1.0, 0.116], ["Si", 0.3333, 0.3333, 0.116], ["Si", 0.5, 0.6667, 0.116], ["Si", 0.5, 0.1667, 0.116], ["Si", 0.6667, 0.5, 0.116], ["Si", 0.8333, 0.8333, 0.116], ["Si", 0.6667, 1.0, 0.116], ["Si", 0.8333, 0.3333, 0.116], ["Si", 0.0, 0.6667, 0.116], ["Si", 0.0, 0.1667, 0.116], ["C", 0.1667, 0.6667, 0.1305], ["C", 0.3333, 0.0, 0.1305], ["C", 0.1667, 0.1667, 0.1305], ["C", 0.3333, 0.5, 0.1305], ["C", 0.5, 0.8333, 0.1305], ["C", 0.5, 0.3333, 0.1305], ["C", 0.6667, 0.6667, 0.1305], ["C", 0.8333, 0.0, 0.1305], ["C", 0.6667, 0.1667, 0.1305], ["C", 0.8333, 0.5, 0.1305], ["C", 0.0, 0.8333, 0.1305], ["C", 0.0, 0.3333, 0.1305], ["Si", 0.1667, 0.6667, 0.174], ["Si", 0.3333, 0.0, 0.174], ["Si", 0.1667, 0.1667, 0.174], ["Si", 0.3333, 0.5, 0.174], ["Si", 0.5, 0.8333, 0.174], ["Si", 0.5, 0.3333, 0.174], ["Si", 0.6667, 0.6667, 0.174], ["Si", 0.8333, 0.0, 0.174], ["Si", 0.6667, 0.1667, 0.174], ["Si", 0.8333, 0.5, 0.174], ["Si", 0.0, 0.8333, 0.174], ["Si", 0.0, 0.3333, 0.174], ["C", 1.0, 0.5, 0.1883], ["C", 0.1667, 0.8333, 0.1883], ["C", 0.0, 0.0, 0.1883], ["C", 0.1667, 0.3333, 0.1883], ["C", 0.3333, 0.6667, 0.1883], ["C", 0.3333, 0.1667, 0.1883], ["C", 0.5, 0.5, 0.1883], ["C", 0.6667, 0.8333, 0.1883], ["C", 0.5, 1.0, 0.1883], ["C", 0.6667, 0.3333, 0.1883], ["C", 0.8333, 0.6667, 0.1883], ["C", 0.8333, 0.1667, 0.1883], ["Si", 1.0, 0.5, 0.2319], ["Si", 0.1667, 0.8333, 0.2319], ["Si", 0.0, 0.0, 0.2319], ["Si", 0.1667, 0.3333, 0.2319], ["Si", 0.3333, 0.6667, 0.2319], ["Si", 0.3333, 0.1667, 0.2319], ["Si", 0.5, 0.5, 0.2319], ["Si", 0.6667, 0.8333, 0.2319], ["Si", 0.5, 1.0, 0.2319], ["Si", 0.6667, 0.3333, 0.2319], ["Si", 0.8333, 0.6667, 0.2319], ["Si", 0.8333, 0.1667, 0.2319], ["C", 0.1667, 0.6667, 0.2465], ["C", 0.3333, 0.0, 0.2465], ["C", 0.1667, 0.1667, 0.2465], ["C", 0.3333, 0.5, 0.2465], ["C", 0.5, 0.8333, 0.2465], ["C", 0.5, 0.3333, 0.2465], ["C", 0.6667, 0.6667, 0.2465], ["C", 0.8333, 0.0, 0.2465], ["C", 0.6667, 0.1667, 0.2465], ["C", 0.8333, 0.5, 0.2465], ["C", 0.0, 0.8333, 0.2465], ["C", 0.0, 0.3333, 0.2465], ["H", 0.1667, 0.6667, 0.2711], ["H", 0.3333, 0.0, 0.2711], ["H", 0.1667, 0.1667, 0.2711], ["H", 0.3333, 0.5, 0.2711], ["H", 0.5, 0.8333, 0.2711], ["H", 0.5, 0.3333, 0.2711], ["H", 0.6667, 0.6667, 0.2711], ["H", 0.8333, 0.0, 0.2711], ["H", 0.6667, 0.1667, 0.2711], ["H", 0.8333, 0.5, 0.2711], ["H", 0.0, 0.8333, 0.2711], ["H", 0.0, 0.3333, 0.2711], ["Zr", 0.7141, 0.6371, 0.926], ["O", 0.5976, 0.2897, 0.838], ["O", 0.82, 0.4269, 0.7232], ["Zr", 0.1713, 0.1765, 0.9295], ["Zr", 0.846, 0.0337, 0.7593], ["O", 0.8116, 0.8363, 0.9109], ["Zr", 0.8108, 0.0008, 0.9325], ["O", 0.1103, 0.2993, 0.843], ["O", 0.6639, 0.3345, 0.9646], ["Zr", 0.1767, 0.8956, 0.7572], ["O", 0.5303, 0.6112, 0.9052], ["O", 0.5104, 0.7693, 0.7813], ["O", 0.8202, 0.6641, 0.6694], ["O", 0.9883, 0.987, 0.7272], ["O", 0.7916, 0.5052, 0.9099], ["O", 0.2128, 0.3202, 0.7216], ["O", 0.5679, 0.2178, 0.9084], ["Zr", 0.5909, 0.4802, 0.8276], ["O", 0.7127, 0.0514, 0.7892], ["Zr", 0.3131, 0.697, 0.7625], ["O", 0.7704, 0.1558, 0.9033], ["O", 0.8244, 0.2724, 0.8473], ["O", 0.102, 0.8231, 0.8485], ["O", 0.5236, 0.2021, 0.7696], ["Ga", 0.4108, 0.2625, 0.7514], ["O", 0.2818, 0.8109, 0.7271], ["O", 0.1041, 0.5247, 0.75], ["O", 0.9917, 0.1268, 0.9043], ["O", 0.3664, 0.3563, 0.8348], ["Zr", 0.6522, 0.2008, 0.7999], ["Zr", 0.7777, 0.333, 0.9304], ["O", 0.2786, 0.8347, 0.7855], ["O", 0.5104, 0.5195, 0.9615], ["O", 0.983, 0.0102, 0.8396], ["O", 0.7447, 0.6617, 0.7253], ["O", 0.6758, 0.8296, 0.6678], ["O", 0.3772, 0.7356, 0.8443], ["Zr", 0.6838, 0.4781, 0.6984], ["Zr", 0.2307, 0.763, 0.8675], ["O", 0.3268, 0.1625, 0.9618], ["Zr", 0.3604, 0.4924, 0.6949], ["O", 0.2673, 0.3599, 0.9046], ["Zr", 0.9599, 0.8223, 0.8192], ["Zr", 0.1632, 0.1324, 0.6976], ["O", 0.3338, 0.6576, 0.6703], ["O", 0.4132, 0.9489, 0.889], ["O", 0.9843, 0.7128, 0.7685], ["Zr", 0.6074, 0.126, 0.8696], ["O", 0.1955, 0.3462, 0.9621], ["Zr", 0.5808, 0.8595, 0.8238], ["Ga", 0.1535, 0.6628, 0.9455], ["O", 0.2833, 0.2819, 0.7767], ["Zr", 0.8211, 0.842, 0.6974], ["O", 0.6684, 0.3335, 0.6681], ["Zr", 0.1314, 0.3485, 0.7604], ["Ga", 0.9121, 0.47, 0.8336], ["Zr", 0.2939, 0.51, 0.838], ["O", 0.1831, 0.8359, 0.9607], ["Ga", 0.3224, 0.8278, 0.6863], ["O", 0.8269, 0.1768, 0.9619], ["O", 0.1656, 0.8277, 0.669], ["O", 0.2724, 0.0875, 0.7314], ["O", 0.1873, 0.327, 0.6678], ["O", 0.0178, 0.1778, 0.7877], ["O", 0.5225, 0.0202, 0.8286], ["O", 0.8315, 0.6719, 0.9637], ["O", 0.4834, 0.9774, 0.6695], ["O", 0.8531, 0.4015, 0.7923], ["Zr", 0.3924, 0.0501, 0.9285], ["O", 0.9902, 0.4996, 0.9609], ["O", 0.1337, 0.9844, 0.7948], ["O", 0.9932, 0.0305, 0.9611], ["O", 0.712, 0.9829, 0.858], ["O", 0.8273, 0.5946, 0.8326], ["O", 0.9966, 0.4777, 0.6713], ["O", 0.5963, 0.5053, 0.7832], ["O", 0.2277, 0.0519, 0.9078], ["Zr", 0.1775, 0.1784, 0.8164], ["O", 0.5181, 0.5055, 0.6673], ["O", 0.996, 0.9935, 0.6677], ["O", 0.6727, 0.8444, 0.9624], ["O", 0.9261, 0.2322, 0.7344], ["O", 0.7915, 0.8352, 0.7889], ["O", 0.4172, 0.6107, 0.7333], ["O", 0.2566, 0.5126, 0.7941], ["O", 0.2057, 0.6462, 0.907], ["Ga", 0.8928, 0.3216, 0.6981], ["O", 0.8371, 0.1704, 0.6708], ["O", 0.7047, 0.8778, 0.7313], ["Zr", 0.921, 0.1468, 0.8628], ["Zr", 0.6249, 0.6826, 0.7602], ["O", 0.4961, 0.0057, 0.9622], ["O", 0.4899, 0.3976, 0.7202], ["O", 0.3157, 0.1574, 0.6681], ["Ga", 0.9298, 0.523, 0.7582], ["Zr", 0.3622, 0.5297, 0.9311], ["O", 0.3152, 0.6564, 0.9631], ["O", 0.5431, 0.6402, 0.8349], ["O", 0.1026, 0.556, 0.8462]]}, "definitions": "The barrier for holes is the channel's valence edge less the insulator's, and that for electrons is the insulator's conduction edge less the channel's. By our own rule, the glass's valence edge passes over one filled level for every 20 anions, which in oxides usually puts it 0.2 to 0.7 eV under the highest, and with nitrogen can put it further. Its conduction edge passes over up to as many empty levels that are spread over fewer than ten atoms.", "run_times": ["r²SCAN and HSE06 on the channel's crystal (8 atoms): 8 s on 16 vCPUs (Intel Xeon).", "melt, quench and vibrations of the glass with PET-MAD, 6 runs (116 atoms): 1,118 to 2,377 s each on 4 vCPUs (AMD EPYC, Intel Xeon).", "r²SCAN relaxation of the glass in the DFT code, 6 runs (116 atoms): 289 to 874 s each on 16 vCPUs (AMD EPYC, Intel Xeon).", "levels of the glass in the DFT code, once with HSE06 and twice with dielectric-dependent PBE0, 6 runs (116 atoms): 383 to 644 s each on 16 vCPUs (AMD EPYC, Intel Xeon).", "melt and quench of the insulator on the channel with PET-MAD, 10 runs (267 atoms): 562 to 1,664 s each on 16 vCPUs (AMD EPYC, Intel Xeon).", "r²SCAN relaxation of the stack in the DFT code, 10 runs (363 atoms): 187 to 596 s each on 16 vCPUs (AMD EPYC, Intel Xeon)."]}